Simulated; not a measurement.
{"formula": "Np2VCl8", "space_group": "C2/m", "property": "band gap", "method": {"name": "HSE06, without phonons or spin–orbit coupling", "program": "dft", "known_error": "We have no test on such magnets, and in our tests on four magnetic dioxides of actinides HSE06 missed the measured gap by 0.3 eV on average."}, "notes": ["The least direct gap is taken within one spin.", "Excitations within a partly filled d shell can absorb light far below this gap.", "Spin–orbit coupling, which is left out, splits a partly filled f shell, and may change this gap markedly.", "Coordinates of k are in the reciprocal axes of the conventional cell.", "The remaining notes are on the crystal's structure and ground state.", "A partly filled 5f shell has several states in r²SCAN, and a calculation can end in one that is up to 0.1 eV per atom above the lowest, with another gap and another ranking of the magnetic orders.", "The ground state's moments on neptunium are the spins alone, without the orbital moments that spin–orbit coupling brings. The real moments on neptunium, and their order, may be quite different, or they may vanish.", "r²SCAN puts the filled 5f levels of neptunium too high and the empty ones too low, so the real gap may be much wider than r²SCAN's, as it was by 1.5 to 2 eV in our tests of three dioxides.", "r²SCAN+U+rVV10 can choose the wrong magnetic order, or give one to a crystal that really has none."], "caution": "The crystal's structure or ground state is in some doubt; see the notes after the results.", "values": {"band_gap_eV": 3.0, "gap_type": "between opposite spins", "valence_top_at": "zone-boundary point k = (0, 0, 0.5)", "conduction_bottom_at": "zone-boundary point k = (1, 0, 0)", "least_direct_gap_eV": 3.22, "least_direct_gap_at": "zone-boundary point k = (1, 0, 0)", "band_gap_with_spin_orbit_eV": null, "sizes_of_the_largest_moments_within_atomic_spheres_μB": {"Np": 3.67, "V": 2.5}}, "structure": {"cell": {"a": 19.683, "b": 3.904, "c": 7.252, "beta": 94.84}, "sites": [["Np", "4i", 0.3453, 0, 0.6777], ["V", "2a", 0, 0, 0], ["Cl", "4i", 0.1027, 0, 0.5297], ["Cl", "4i", 0.1267, 0, 0.0274], ["Cl", "4i", 0.2608, 0, 0.3111], ["Cl", "4i", 0.4916, 0, 0.777]], "relaxed_in": "r²SCAN+U+rVV10 (U = 1 eV on V)", "starting_structure": "a calculated one from the Alexandria database"}, "ground_state": {"method": "r²SCAN+U+rVV10", "program": "dft", "energy_above_hull_meV_per_atom": 51, "band_gap_eV": 1.76, "band_gap_with_spin_orbit_eV": 1.59, "magnetic_order": "ferrimagnetic", "kind_of_order_is_decided_in_this_method": false}, "notes_on_the_results": {"notes": ["The valence top is in the minority spin, and the conduction bottom in the other.", "HSE06 with spin–orbit coupling isn't set up here for magnets. The change that the coupling makes in r²SCAN+U+rVV10 would leave a gap of 2.83 eV, but what it does to this partly filled shell there needn't hold in HSE06.", "The remaining notes are on the crystal's structure and ground state.", "The magnetic order is undecided, since the lowest states are too close to rank with confidence."]}, "run_times": {"this_property": ["HSE06 single point with band energies, 2 runs (11 atoms, 36 k-points, bands at 8 k-points, spin-polarised): 6.8 to 7.8 min each on 16 vCPUs (Intel Xeon).", "PBEsol+U single point, 3 runs (11 atoms, 10 k-points, spin-polarised): 16 to 74 s each on 4 vCPUs (Intel Xeon), summing to 2.3 min.", "PBEsol+U search for the lowest filling of the orbitals (11 atoms, 10 k-points, spin-polarised, light settings): 2.4 min on 4 vCPUs (Intel Xeon).", "Together these used 4.2 vCPU-hours."]}}